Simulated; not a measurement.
{"formula": "CrP", "space_group": "Pnma", "property": "plasma frequency and Fermi velocity", "method": {"name": "r²SCAN", "program": "The DFT code and BoltzTraP2 26.3.1", "known_error": "In our tests on 28 metals, its plasma frequencies missed the measured ones by 13% in the median and were mostly too high, most of all in the magnets Fe and FeSn, at 1.7 and 2.6 times the measured."}, "notes": ["BoltzTraP2 interpolated the bands from 780 irreducible k-points. The sums over the Fermi surface are at 300 K, without spin–orbit coupling. The plasma frequency is Drude's, unscreened. All electrons are taken to have one mean free path λ, which isn't calculated. Correlations that make electrons heavier are left out.", "These are the figures of the magnetic order that is given, and can change much with that order.", "The remaining notes are on the crystal's structure and ground state.", "A non-collinear magnetic order, of which none was calculated, may be lower.", "r²SCAN can give a metal moments that are too large, or that the real one lacks, and can choose the wrong order."], "caution": "Some of these results are doubtful; see the notes after them.", "structure": {"cell": {"a": 5.367, "b": 3.481, "c": 5.963}, "sites": [["Cr", "4c", 0.0123, 0.25, 0.2078], ["P", "4c", 0.1995, 0.25, 0.5785]], "relaxed_in": "r²SCAN", "starting_structure": "a calculated one from the Materials Project"}, "values": {"plasma_frequency_eV": 0.98, "rms_fermi_velocity_1e5_m_per_s": 1.62, "resistivity_times_mean_free_path_1e-16_ohm_m2": 98.8, "lowest_plasma_frequency_eV": 0.88, "highest_plasma_frequency_eV": 1.14, "resistivity_times_mean_free_path_along_best_axis_1e-16_ohm_m2": 76.3, "resistivity_times_mean_free_path_along_worst_axis_1e-16_ohm_m2": 119}, "ground_state": {"method": "r²SCAN", "program": "dft", "energy_above_hull_meV_per_atom": 0, "magnetic_order": "antiferromagnetic"}, "notes_on_the_results": {"notes": ["The plasma frequency is 1.14 eV along a, 0.91 along c and 0.88 along b, with a root mean square of 0.98.", "The resistivity times λ is 76.3 × 10⁻¹⁶ Ω m² along a, 112 along b and 119 along c, with a harmonic mean of 98.8.", "In this method it has few carriers, whose number rests on a slight overlap of the bands, so these figures are only rough.", "The remaining notes are on the crystal's structure and ground state.", "Learned potentials relaxed some other structures of this formula and put them higher, and DFT didn't calculate them, so one may still be lower."]}, "run_times": {"this_property": ["r²SCAN single point with band energies, 5 runs (8 atoms, 792 k-points, spin-polarised): from 30 s (bands at 320 k-points) to 62 s (bands at 128 k-points) on 16 vCPUs, summing to 3.9 min.", "BoltzTraP2, band interpolation and Boltzmann transport, 3 runs (8 atoms, 10 bands): from 4 s (128 irreducible k-points) to 7 s (780 irreducible k-points) on 4 vCPUs, summing to 15 s.", "Together these used 63 vCPU-minutes."]}}